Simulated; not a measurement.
{"formula": "CaZnAl2", "space_group": "Cmcm", "property": "relaxed structure and formation energy", "method": {"name": "r²SCAN", "program": "dft", "known_error": "On alloys and other crystals with few anions or none in our tests, it missed measured formation enthalpies by 0.05 eV per atom and volumes by 1.5% on average. Its competing phases and elements may have used any of our builds. Put on one zero, their energies agreed within 0.13 meV per atom in nine of ten, but about one magnetic run in fifty ended in another state."}, "notes": ["A learned potential took the relaxation's first steps, and DFT finished it. No distortion of lower symmetry was looked for, except any that an order of spins or orbitals brings, so the crystal may be unstable against one.", "The hull is built from a list of measured and predicted phases of these elements, in the same method. Most of those were relaxed by a learned potential and then loosely by DFT, which in a few left the potential's cell as it was.", "The states at the Fermi level are averaged over about 0.1 eV.", "A label such as Ca1 counts that element's sites, in the structure's order.", "The formation energy is relative to fcc Ca, hcp Zn and fcc Al.", "Our list of phases has no other structure of this formula, so none was compared."], "values": {"formation_energy_eV_per_atom": -0.307, "energy_above_hull_meV_per_atom": 40, "cohesive_energy_eV_per_atom": 2.99, "band_gap_eV": 0.0, "states_at_fermi_level_per_eV_per_atom": 0.3, "unenhanced_sommerfeld_coefficient_mJ_per_K2_per_mol_of_atoms": 0.7, "density_g_per_cm3": 3.26, "volume_Å3_per_atom": 20.31, "magnetic_order": "none", "dimensions_of_bonding": 3, "is_polar": false, "nearest_neighbours_Å": {"Zn–Al": 2.58, "Ca–Zn": 3.08}, "neighbours": {"Ca1": "4 Zn at 3.22 Å and 10 Al (4 at 3.26, 2 at 3.35 and 4 at 3.61 Å)", "Ca2": "4 Zn at 3.08 Å and 9 Al at 3.15 to 3.29 Å", "Zn": "5 Al (3 at 2.58, 1 at 2.60 and 1 at 2.74 Å) and 4 Ca (2 at 3.08 and 2 at 3.22 Å)", "Al1": "2 Zn at 2.60 Å, 5 Al (1 at 2.63 and 4 at 2.91 Å) and 5 Ca (1 at 3.29 and 4 at 3.61 Å) [distorted cuboctahedron]", "Al2": "2 Zn at 2.58 Å, 1 Al at 2.63 Å and 6 Ca (2 at 3.16 and 4 at 3.26 Å)", "Al3": "3 Zn (2 at 2.58 and 1 at 2.74 Å), 3 Al (1 at 2.71 and 2 at 2.91 Å) and 4 Ca (2 at 3.15, 1 at 3.24 and 1 at 3.35 Å)"}, "shortest_distances_of_other_pairs_Å": {"Ca–Ca": 3.92}, "lowest_mixture_of_other_formulas": [{"formula": "CaZn2Al2", "space_group": "I4/mmm", "share_of_atoms": 0.625, "formation_energy_eV_per_atom": -0.338, "structure_is_from": "the Materials Project"}, {"formula": "CaAl2", "space_group": "Fd-3m", "share_of_atoms": 0.375, "formation_energy_eV_per_atom": -0.363, "structure_is_from": "the Materials Project"}], "energy_above_that_mixture_meV_per_atom": 40}, "structure": {"cell": {"a": 4.289, "b": 16.492, "c": 9.19}, "sites": [["Ca", "4a", 0, 0, 0], ["Ca", "4c", 0, 0.1924, 0.25], ["Zn", "8f", 0, 0.355, 0.5254], ["Al", "4c", 0, 0.3917, 0.25], ["Al", "4c", 0, 0.5514, 0.25], ["Al", "8f", 0, 0.1947, 0.6024]], "relaxed_in": "r²SCAN", "before_relaxation": {"source": "a calculated one from the Alexandria database", "space_group": "Cmcm", "cell": {"a": 4.313, "b": 16.546, "c": 9.264}, "sites": [["Ca", "4a", 0, 0, 0], ["Ca", "4c", 0, 0.1926, 0.25], ["Zn", "8f", 0, 0.3554, 0.5262], ["Al", "4c", 0, 0.3915, 0.25], ["Al", "4c", 0, 0.5505, 0.25], ["Al", "8f", 0, 0.1947, 0.6026]]}}, "notes_on_the_results": {"notes": ["No moments survive from a start with parallel spins.", "Its electrons could fill whole bands, but these overlap the next by at least 1.56 eV."]}, "run_times": {"relaxation_and_ground_state": ["The learned potential PET-MAD, first guess at the structure, which DFT may not use (16 atoms): 13 s on 4 vCPUs (Intel Xeon).", "r²SCAN single point, 2 runs (16 atoms): 14 s (120 k-points, light settings) and 28 s (48 k-points, spin-polarised) on 4 vCPUs (AMD EPYC).", "r²SCAN single point, 2 runs (16 atoms): 10 s (120 k-points, spin-polarised, light settings) and 15 s (270 k-points) on 16 vCPUs (AMD EPYC).", "r²SCAN relaxation (16 atoms, 108 k-points, 5 steps): 12 s on 16 vCPUs (AMD EPYC).", "r²SCAN single point with band energies (16 atoms, 160 k-points, bands at 133 k-points): 17 s on 16 vCPUs (AMD EPYC).", "Together these used 18 vCPU-minutes."]}}